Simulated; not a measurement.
{"formula": "YGaO3", "space_group": "Pnma", "property": "band gap's change with temperature", "method": {"name": "the non-adiabatic theory of Allen, Heine and Cardona, with r²SCAN's electrons and harmonic phonons from displaced atoms in a supercell, and a learned potential's thermal expansion", "program": "VASP 6.6.1, with our DFT code for the Born charges, the electronic permittivity and the expansion's effect on the gap; UPET 0.3.1 for the learned potentials; phonopy 4.13.0 to test the phonons; and our own scripts for the force constants, the longest polar waves, Fröhlich's estimate and the expansion", "known_error": "In our tests on tetrahedral group IV, III–V and II–VI semiconductors, 12 slopes near 300 K were typically 12% off measurement, mostly too gentle, and 15 zero-point shifts 40% off (most against the values in Miglio et al., arXiv:2011.12765), mostly too large in size, but other crystals may err far more: in LiH the method missed nearly all of the gap's measured fall from 0 to 300 K."}, "notes": ["Each shift, and each change of the cell, is from the static crystal, whose atoms are at rest. A band edge's shift is positive upward in energy. The edges' wave vectors are the ground state's, and a real or warm crystal may order its valleys otherwise. Excitons, spin–orbit coupling and the phonons' anharmonicity are left out.", "The thermal expansion is by the quasi-harmonic approximation to first order, in the learned potential PET-OMAD, on a structure that the potential relaxed and DFT didn't. Its strains are put on the cell that is given, and DFT gives their effect on the gap.", "Such potentials' expansions are typically 10 to 20% off measurement, and sometimes far more, and they often err on which axis expands more.", "The phonons were calculated in one supercell, of 80 atoms and with one wave vector for its electrons, and interpolated to a mesh of 14×10×14, with a correction for longer polar waves.", "A broadening of the levels by 20 meV leaves the polar phonons' part of the slope unsure by about 20%, and usually too steep.", "Fröhlich's binding, αħω, is what the field of the polar phonons alone would give a carrier at its band edge, and is only for comparison. Its mass is the square of the mean of √m over directions and over the edge's bands, a polar phonon's energy from the edge.", "The gap at 300 K is the ground state's gap plus the shift, so it has that gap's error.", "The remaining notes are on the crystal's structure and ground state.", "The gap in r²SCAN is typically 20 to 30% too narrow, by our tests."], "values": {"slope_at_300_K_meV_per_K": -0.97, "zero_point_shift_meV": -569, "shift_at_300_K_meV": -718, "change_from_0_to_300_K_meV": -149, "band_gap_at_300_K_in_r²SCAN_eV": 4.09, "by_vibrations_at_a_fixed_lattice": {"slope_at_300_K_meV_per_K": -0.74, "zero_point_shift_meV": -489, "shift_at_300_K_meV": -602}, "by_thermal_expansion": {"slope_at_300_K_meV_per_K": -0.23, "zero_point_shift_meV": -80, "shift_at_300_K_meV": -116}, "valence_edge_at_a_fixed_lattice": {"at": "Γ", "slope_at_300_K_meV_per_K": 0.44, "zero_point_shift_meV": 296, "shift_at_300_K_meV": 364}, "conduction_edge_at_a_fixed_lattice": {"at": "Γ", "slope_at_300_K_meV_per_K": -0.3, "zero_point_shift_meV": -193, "shift_at_300_K_meV": -238}, "frohlich_coupling": {"hole": 4.4, "electron": 1.7}, "frohlich_binding_meV": {"hole": 323, "electron": 128}, "frohlich_mass_m_e": {"hole": 3.1, "electron": 0.48}, "mean_electronic_permittivity": 4.2, "mean_static_permittivity": 18.3, "mean_polar_phonon_meV": 74, "mean_phonon_meV": 43, "rms_displacement_along_one_axis_pm": {"O": {"0 K": 5.3, "300 K": 7.2}, "Ga": {"0 K": 3.5, "300 K": 5.8}, "Y": {"0 K": 3.5, "300 K": 6.5}}, "volume_change_in_a_learned_potential_percent": {"0 K": 0.68, "300 K": 1.02}, "axes_change_at_300_K_in_a_learned_potential_percent": {"a": 0.17, "b": 0.38, "c": 0.47}}, "structure": {"cell": {"a": 5.536, "b": 7.545, "c": 5.256}, "sites": [["Y", "4c", 0.0671, 0.25, 0.4821], ["Ga", "4a", 0, 0, 0], ["O", "4c", 0.4651, 0.25, 0.6057], ["O", "8d", 0.197, 0.5543, 0.6952]], "relaxed_in": "r²SCAN", "starting_structure": "a calculated one from the Materials Cloud three-dimensional crystals database, as copied in the data set Massive Atomic Diversity"}, "ground_state": {"method": "r²SCAN", "program": "our DFT code", "energy_above_hull_meV_per_atom": 31, "band_gap_eV": 4.81, "magnetic_order": "none"}, "notes_on_the_results": {"notes": ["A second learned potential, PET-MAD, gives its own expansion, likewise of a structure that it relaxed, which moves the gap by −90 meV at 0 K and −137 meV at 300 K, with a slope of −0.284 meV/K.", "Halving that mesh moves the shifts at 0 and 300 K by 21 and 20 meV, and the slope by 0.01 meV/K.", "In VASP's runs for the vibrations, the gap between the wave vectors of the ground state's edges is 4.79 eV before any shift."]}, "run_times": {"this_property": ["Our DFT code, r²SCAN single point, 8 runs (20 atoms): from 10 s (54 k-points) to 24 s (200 k-points) on 4 vCPUs (AMD EPYC), summing to 2.5 min.", "Our DFT code, r²SCAN DFPT permittivity and Born charges with their ground state (20 atoms, 54 k-points, further k-points of its own for the field's response): 86 s on 4 vCPUs (Intel Xeon Platinum 8259CL).", "The learned potential PET-OMAD, relaxation, and quasi-harmonic phonons in supercells (20-atom unit cell): 4.9 min on 4 vCPUs (AMD EPYC).", "Our DFT code, r²SCAN single point with band energies, 7 runs (20 atoms, 54 k-points, bands at 54 k-points): 8 to 16 s each on 16 vCPUs (AMD EPYC), summing to 74 s.", "Our DFT code, r²SCAN single point with band energies, 3 runs (20 atoms, 54 k-points): from 12 s (bands at 14 k-points) to 15 s (bands at 24 k-points) on 4 vCPUs (AMD EPYC), summing to 41 s.", "The learned potential PET-MAD, relaxation, and quasi-harmonic phonons in supercells (20-atom unit cell): 7.2 min on 4 vCPUs (AMD EPYC)."]}}